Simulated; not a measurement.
{"formula": "LiHCl2", "space_group": "Cm", "property": "effective masses", "method": {"name": "r²SCAN+rVV10 without spin–orbit coupling or phonons, as the bare bands' conductivity masses, averaged over each edge's carriers at 300 K", "program": "The DFT code and BoltzTraP2 26.3.1", "known_error": "In our tests against HSE06 with spin–orbit coupling, r²SCAN's mean masses were 8% off for the electrons of 12 semiconductors and 13% off for the holes of nine, which were mostly too light."}, "notes": ["The layers lie in the ab plane.", "A carrier's mass is the harmonic mean over directions.", "The distance to the next band is the least at one k-point, among the states within 0.1 eV of the edge.", "The remaining notes are on the crystal's structure and ground state.", "The gap of a halide in r²SCAN+rVV10 is typically 25 to 35% too narrow, by our tests."], "values": {"electron_mass_mₑ": 0.49, "electron_masses_by_direction_mₑ": {"at 2° from c": 0.32, "along b": 0.67, "at 2° from the normal to the bc plane": 0.7}, "electron_mass_within_layers_mₑ": 0.61, "electron_density_of_states_mass_mₑ": 0.52, "effective_density_of_conduction_states_at_300_K_per_cm3": 9.3e+18, "conduction_bottom_at": "Γ", "distance_to_the_next_conduction_band_eV": 1.97, "hole_mass_mₑ": 1.6, "hole_masses_by_direction_mₑ": {"at 14° from the normal to the ab plane": 0.67, "at 14° from a": 3.5, "along b": 10}, "hole_mass_within_layers_mₑ": 4.3, "hole_density_of_states_mass_mₑ": 2.8, "effective_density_of_valence_states_at_300_K_per_cm3": 1.2e+20, "valence_top_at": "Γ", "distance_to_the_next_valence_band_eV": 0.06}, "structure": {"cell": {"a": 6.631, "b": 3.895, "c": 6.775, "beta": 119.38}, "sites": [["Li", "2a", 0, 0, 0], ["H", "2a", 0.255, 0, 0.5591], ["Cl", "2a", 0.2802, 0, 0.8828], ["Cl", "2a", 0.3102, 0, 0.3965]], "relaxed_in": "r²SCAN+rVV10", "starting_structure": "a calculated one from the Alexandria database"}, "ground_state": {"method": "r²SCAN+rVV10", "program": "dft", "energy_above_hull_meV_per_atom": 38, "magnetic_order": "none"}, "run_times": {"this_property": ["r²SCAN+rVV10 single point with band energies, 5 runs (4 atoms, 120 k-points): from 9 s (bands at 291 k-points) to 16 s (bands at 320 k-points) on 4 vCPUs (Intel Xeon), summing to 69 s.", "BoltzTraP2, band interpolation and Boltzmann transport (4 atoms, 5 bands, 729 irreducible k-points): 14 s on 4 vCPUs (AMD EPYC).", "Together these used 5.5 vCPU-minutes."]}}